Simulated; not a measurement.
{"formula": "HfAgB", "space_group": "Cmcm", "property": "optical response and colour of a metal", "method": {"name": "r²SCAN", "program": "dft", "known_error": "In our tests on 21 metals, its reflectance near 633 nm missed the measured one by 4 percentage points in the median, but by 19 to 28 in copper, TiN and AuAl₂, and in an earlier test by 38 in VN."}, "notes": ["The spectrum is that of independent particles, without local fields or spin–orbit coupling. The free electrons' damping isn't calculated, but taken as 0.1 eV. The transitions between bands are smeared by 0.1 eV, and their lifetimes, which would smooth peaks and dips, are left out.", "A reflectance is a flat surface's at normal incidence, and the colour is that of its mirror reflection in daylight. They and ε are means over polarisations. The film is free-standing and has that mean ε, and the sunlight is AM1.5G. The sphere is far smaller than the wavelength, and a value for a range is a mean over photon energy. The dip is the lowest clear local minimum from 390 to 750 nm, and its place is only rough.", "r²SCAN puts the filled d bands of Ag too high, so any transitions from them begin too low, in a true metal by some tenths of an eV.", "The lowest plasmon is taken as the first energy at which ε₁ rises through zero with an ε₂ under 2, or under 5 if that zero is sharp. The strongest peak of energy loss can lie far higher. Over 8 eV ε₁ often grazes zero, so the plasmon can be many eV wide, and another zero could have counted. Its energy hasn't been tested against measurement."], "values": {"unscreened_plasma_energy_of_free_electrons_eV": 4.25, "least_unscreened_plasma_energy_over_polarisations_eV": 2.23, "polarisation_of_plasmon_and_onset": "along a", "lowest_plasmon_eV": 16.29, "interband_onset_eV": null, "reflectance_percent": {"450 nm": 42, "550 nm": 44, "633 nm": 51, "650 nm": 52}, "permittivity_at_633_nm": {"ε1": 1.8, "ε2": 18}, "dip_in_reflectance": {"wavelength_nm": 460, "reflectance_percent": 42}, "interband_ε2": {"0.5 eV": 18, "0.75 eV": 15, "1 eV": 17, "1.25 eV": 19, "1.5 eV": 22, "2 eV": 17, "3 eV": 14, "5 eV": 6.9}, "colour_CIELAB": {"L*": 73, "a*": 4, "b*": 3, "C*": 5}, "sunlight_absorbed_by_an_opaque_piece_percent": 48, "daylight_through_a_10_nm_film_percent": 29, "width_of_hyperbolic_range_eV": 0.2, "absorption_of_a_small_sphere_in_water_um2_per_um3": {"400 to 700 nm": 15, "700 to 1350 nm": 5.9}, "mean_interband_ε2_from_800_to_2500_nm": 18}, "structure": {"cell": {"a": 3.544, "b": 14.912, "c": 3.181}, "sites": [["Hf", "4c", 0, 0.087, 0.25], ["Ag", "4c", 0, 0.298, 0.25], ["B", "4c", 0, 0.4711, 0.25]], "relaxed_in": "r²SCAN", "starting_structure": "a calculated one from the Alexandria database"}, "ground_state": {"method": "r²SCAN", "program": "dft", "energy_above_hull_meV_per_atom": 44, "magnetic_order": "none"}, "notes_on_the_results": {"notes": ["The free electrons' plasma energy is 4.25 eV (5.3 along a, 2.2 along b and 4.6 along c). The plasmon is given for light polarised along a, where the crystal conducts best. That polarisation's ε₁ first rises through zero at 2.18 eV, but with an ε₂ of 8.5 that is too damped to count as a plasmon. The lowest zero that is sharp, or has little loss, is the plasmon at 16.29 eV.", "Up to 8 eV, the mean ε₂ of the transitions between bands has a local peak of 23 at 1.6 eV. For light polarised along a, the ε₂ of the transitions between bands is already over 1 at 0.3 eV, the lowest energy that is looked at, so no onset is given. A clear window, in which it stays under 1 just above the plasmon, is looked for only where the plasmon lies under 5 eV.", "At 633 nm, by axis, ε is −3.8 + 11i along a, 5.4 + 29i along b and 3.9 + 14i along c. Depending on the polarisation, it reflects 52% along a, 57% along b and 43% along c, a contrast of 13 points by the unrounded values.", "Between 0.5 and 5 eV, a small sphere of it in water absorbs with its most prominent peak at 4.92 eV, where its cross-section for each volume is 61 μm² per μm³ and ε is −1.1 + 6.8i for the polarisation that absorbs most. The sphere's plasmon needs ε₁ near −3.5 and a small ε₂.", "From 0.62 eV to 0.82 eV the crystal is hyperbolic: ε₁ is negative for one polarisation and positive for another, and in both larger in size than ε₂. The loss matters least at 0.73 eV, where ε is −30 + 21i along a, 22 + 16i along b and −22 + 20i along c. Its lower end is set by the positive ε₁, and just beyond it ε is 17 + 17i along b. Its upper end is set by the negative ε₁, and just beyond it ε is −19 + 20i along a."]}, "run_times": {"this_property": ["r²SCAN single point with independent-particle optics (6 atoms, 672 k-points, 336-point k-mesh for the optics, 87 bands, k·p interpolation between the k-points): 2.1 min on 4 vCPUs (Intel Xeon)."]}}